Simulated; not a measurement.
{"formula": "FrAuGa", "space_group": "Cmce", "property": "electric field gradients and quadrupole couplings", "method": {"name": "r²SCAN", "program": "dft", "known_error": "These runs use's own PAW data, which differ from the ground state's."}, "notes": ["The gradients are for atoms at rest. Vzz is the tensor's principal value of largest size. A coupling is the size of eQVzz/h, for the isotope's tabulated quadrupole moment Q (Stone, IAEA, INDC(NDS)-0833, 2021).", "Spin–orbit coupling is left out, which can move the gradients at and beside Au. In our tests it moved some heavy elements' by next to nothing, and Bi's in Bi₂Se₃ by over half.", "We haven't compared a gradient at Fr with measurement, so the known error doesn't cover it.", "The remaining notes are on the crystal's structure and ground state.", "Nearly all the compounds of Fr from which the hull is built are copies of like elements' compounds, so a missing competing phase is likelier than usual."], "caution": "Some of these results are doubtful; see the notes after them.", "structure": {"cell": {"a": 12.272, "b": 8.457, "c": 8.446}, "sites": [["Fr", "8d", 0.1806, 0, 0], ["Au", "8f", 0, 0.1887, 0.3118], ["Ga", "8f", 0, 0.1038, 0.6043]], "relaxed_in": "r²SCAN", "starting_structure": "a guess, made by putting other elements into another crystal's structure, with its cell estimated from like compounds, by learned potentials and a fit to DFT's volumes"}, "values": {"sites": {"Fr": {"Vzz_1e21_V_per_m2": -10.3, "asymmetry": 0.17}, "Au": {"Vzz_1e21_V_per_m2": -50.0, "asymmetry": 0.18, "Vzz_axis": "towards a neighbouring Ga", "isotope": "197Au", "quadrupole_coupling_size_MHz": 661, "highest_NQR_line_MHz": 332}, "Ga": {"Vzz_1e21_V_per_m2": 12.0, "asymmetry": 0.89, "isotope": "69Ga", "quadrupole_coupling_size_MHz": 49.7, "highest_NQR_line_MHz": 27.9}}}, "ground_state": {"method": "r²SCAN", "program": "dft", "energy_above_hull_meV_per_atom": 0, "magnetic_order": "none"}, "notes_on_the_results": {"notes": ["By Löwdin's projections in the DFT code, Au's d orbitals hold 9.71 electrons, and dxy + dx²−y² − (dxz + dyz)/2 − dz² is +0.14, with z along the axis of Vzz. These counts move charge from anions to cations, so they compare only between sites with like neighbours, and to about 0.03 electron. A positive imbalance makes Vzz more positive, but uneven p orbitals, which aren't counted, often outweigh it.", "The gradient at Au is less sure than the known error says. Those of linear gold(I) were 11 to 38% too small, and those of square-planar gold(III) up to 1.9 mm/s off, most of all where the measured one is near zero.", "At Fr and Ga, a coarser mesh of k-points may change the gradient by up to a quarter, or by 0.04 × 10²¹ V/m² where it is small.", "Where the asymmetry is near 1, Vzz's sign and axis say little.", "The remaining notes are on the crystal's structure and ground state.", "The ground state's bands, in r²SCAN, touch or overlap only slightly, and that functional can close a real gap."]}, "run_times": {"this_property": ["r²SCAN single point with electric field gradients (12 atoms, 432 k-points): 2.2 min on 4 vCPUs (Intel Xeon).", "r²SCAN single point with electric field gradients on a coarser k-mesh as a check (12 atoms, 192 k-points): 65 s on 4 vCPUs (Intel Xeon).", "r²SCAN single point (12 atoms, 192 k-points): 37 s on 16 vCPUs (Intel Xeon).", "Together these used 23 vCPU-minutes."]}}